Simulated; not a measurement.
{"formula": "Y3Ge4", "space_group": "Cmcm", "property": "dilute substitutional solute", "of": {"solute": "Ga"}, "method": {"name": "r²SCAN supercell, relaxed in a fixed cell and corrected for its strain", "program": "dft", "known_error": "In pure non-magnetic metals, plain r²SCAN missed 22 measured heats of solution by 0.13 eV on average and up to 0.5, 32 changes of volume by 0.6 Å³ and up to 3.8, with transition metals' the worst, and 18 bindings with a vacancy by 0.07 eV and up to 0.2, and all three heats at saturation were 0.3 to 0.7 eV too high; no compound was checked."}, "notes": ["One atom of Ga took the place of one of Ge or Y in a supercell of 70 atoms that repeats every 10.7 Å, and the atoms were relaxed in the fixed cell. Each of five unlike sites was calculated.", "An element's sites are numbered in the order in which the structure lists them."], "values": {"heat_of_solution_from_its_element_eV": null, "heat_of_solution_at_saturation_eV": null, "change_of_volume_Å3_per_solute_atom": null}, "structure": {"cell": {"a": 4.076, "b": 10.673, "c": 14.266}, "sites": [["Y", "4c", 0, 0.0459, 0.25], ["Y", "8f", 0, 0.3308, 0.0966], ["Ge", "4a", 0, 0, 0], ["Ge", "4c", 0, 0.7729, 0.25], ["Ge", "8f", 0, 0.3797, 0.6091]], "relaxed_in": "r²SCAN", "starting_structure": "a calculated one from the Materials Project"}, "ground_state": {"method": "r²SCAN", "program": "dft", "energy_above_hull_meV_per_atom": 1, "magnetic_order": "none"}, "notes_on_the_results": {"notes": ["With the Ga on Ge3, a check fails. Of the 48 atoms over 5.0 Å away, it moves 2 by more than the 0.5 Å that is allowed. The largest such move is Ge's 0.51 Å, so the supercell may be too small for it, or the crystal unstable. So the numbers below are only as calculated, and none counts as a value.", "Its heat of solution on Ge1 is 0.01 eV, counted from α-Ga (space group Cmce). That is for the growth of the host that favours the solute most, with a chemical potential, counted from the element at 0 K, of −0.22 eV for Ge, in equilibrium with solid Y₂Ge₃ from our own calculations and solid YGe from the Materials Project. The heat would be 0.07 eV on Ge3, 0.11 eV on Ge2, 1.34 eV on Y1 and 2.15 eV on Y2, in the growth that favours each. At saturation the heat on Ge1 is 0.31 eV, with chemical potentials, counted from the elements at 0 K, of −0.29 eV for Ga and −0.22 eV for Ge, in equilibrium with solid Y₂Ge₃ from our own calculations, solid YGe from the Materials Project and solid YGa₂ from the Materials Project. That heat depends on how stable solid Y₂Ge₃ really is, for which only a predicted structure was used. The higher the heat at saturation, the less dissolves.", "With the Ga on Ge1, relaxing moves the nearest atoms: 4 Ge by 0.01 Å inwards on average; 4 Y by 0.02 Å outwards on average. The Ga ends 0.29 Å off the site, and as nearest neighbours has 4 Ge at 2.70 to 3.03 Å and 4 Y at 3.09 Å. By the cell's stress and the host's bulk modulus, each atom of Ga would shrink the crystal by 1.2 Å³, or 5% of a mean atom's volume. The solute is set against the supercell relaxed without it, which lies 0.14 eV under the undistorted crystal. This state has no moments, and no run started with one on the solute.", "On Ge2 the Ga would change the volume by +3.2 Å³, and has 2 Ge at 2.53 Å and 5 Y at 2.94 to 3.06 Å. On Y2 it would change the volume by −0.5 Å³, and has 8 Ge at 2.97 to 3.19 Å.", "With the Ga on Y1, a check fails. Of the 50 atoms over 5.0 Å away, it moves 4 by more than the 0.5 Å that is allowed. The largest such move is Ge's 0.57 Å, so the supercell may be too small for it, or the crystal unstable. That bears only on a much dearer site's figure.", "No site between the atoms was calculated. Each cell was relaxed again after the Ga had been pushed 0.3 Å off its place, so that no symmetry could hold it. That lowered the cell's energy by 0.10 eV for the lone Ga on Ge1, and the results above are for that form. A lower form may still have been missed. Zero-point motion and the entropy of vibrations are left out."]}, "run_times": {"this_property": ["Choice of a supercell: 2 s on 16 vCPUs (Intel Xeon).", "r²SCAN single point, 14 runs: from 44 s (14 atoms, 480 k-points) to 5.8 min (70 atoms, 96 k-points) on 16 vCPUs (AMD EPYC), summing to 36 min.", "r²SCAN relaxation in a fixed cell, 16 runs (70 atoms, 18 k-points): from 41 s (4 steps) to 3.2 min (7 steps) on 16 vCPUs (AMD EPYC), summing to 28 min.", "Together these used 17 vCPU-hours.", "Its runs, timed or not, include those on the perfect crystal, but not any shared ones behind its elements' energies and its competing phases."]}}